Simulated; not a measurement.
{"material": "amorphous SiO₂/largely crystalline HfO₂ with an oxide layer of 50% Ba and 50% Ca", "family": "dipole layers between amorphous silica and largely crystalline hafnia", "design": {"dopant": "Ca", "codopant": "Ba", "share": 50}, "added_cations_1e14_per_cm2": {"Ba": 3.63, "Ca": 3.63}, "method": "Learned potentials made this structure. NEP89 quenched the two films, and PET-MAD relaxed them, and then, with every mass set to 25 u, melted the middle of the stack at 5000 K, held it at 3200 K for 4.5 ps, cooled it to 1400 K in 9 ps and then to 100 K, and relaxed it. r²SCAN at 500 eV (PAW, Γ point, dipole correction) then relaxed it for up to 12 steps, towards 0.12 eV/Å. Atoms tagged 0 stayed where the potentials put them, and those tagged 2 moved as one body. The undoped stacks' and crystalline oxides' values were calculated beforehand in the DFT code, with the same PAW files. A threshold shift is the vacuum step of a blank, which is the same stack with a layer of HfO₂, less this stack's.", "check_against_measurements": "This method missed its check: for six elements, differences between mean shifts were 0.32 V off, where 0.25 was allowed and predicting no change gives 0.44. That supports a large change's direction, and not its size. The other quantities are unchecked. No measured shift was compared for Ba. No measured shift was compared for Ca.", "limits": "There is no silicon channel, gate metal or fixed charge, and the layer was put at the interface by hand. The potentials have no explicit long-range electrostatics. PET-MAD's energies favour large dipoles more than r²SCAN's do, so it probably exaggerates differences between layers. The slab's free faces can set its gap. The melt's height is fixed by an assumed volume for each oxide, which the added thickness mostly repeats.", "note": "This is one small glass. Its step scatters from glass to glass by 0.6 to 1.2 V, depending on the layer, so only the mean of many is a prediction. A state's shares are as the DFT code divides it among the atoms, and another division would give other shares.", "zero_of_the_shifts": "The blank only adds HfO₂ to HfO₂, which should shift nothing, yet its vacuum step lies 0.26 ± 0.05 V from that of the stack with no layer, for an unknown cause. So the zero of these shifts is unsure by about that much, and those from the blank were mostly more negative than the measured ones.", "threshold_shift_of_all_cells_V": {"mean": -1.093, "standard_error": 0.077, "cells": 128, "mean_from_the_stack_with_no_layer": -0.828}, "r2SCAN": {"vacuum_step_hafnia_less_silica_eV": 0.487, "slab_gap_eV": 3.474, "highest_filled_state_shares": {"Si": 0.0, "O": 0.95, "Hf": 0.05, "Ca": 0.0, "Ba": 0.0}, "lowest_empty_state_shares": {"Si": 0.28, "O": 0.66, "Hf": 0.0, "Ca": 0.01, "Ba": 0.05}, "threshold_shift_V": -2.509, "largest_force_left_eV_per_angstrom": 0.098, "dopants": {"Ba": {"effective_coordination_number": 5.02, "oxygen_bond_angstrom": 2.692, "share_of_its_oxygens_on_Si": 0.89, "share_of_its_oxygens_on_Hf": 0.17}, "Ca": {"effective_coordination_number": 4.49, "oxygen_bond_angstrom": 2.335, "share_of_its_oxygens_on_Si": 0.44, "share_of_its_oxygens_on_Hf": 0.75}}, "Si_O_Si_bridges": 40, "oxygens_on_one_Si": 16, "O_O_bonds": 0}, "structure_from_the_learned_potentials": {"cell_angstrom": [10.5, 10.5, 29.0], "elements": "Si O Si O Si O Si Si O O O Si O Si O O O Si O O O O Si O Si O O O O Si O O O O O O Si Si Si Si Si O O O O O Si O O O O O O O O O Si O O O Si Si O O O Si O Si O O Si Si O O Hf Hf O O Hf O Hf O O O O Hf Hf O Hf O Hf O O Hf O O O O O Hf O Hf O O O O Hf O O O O Hf O O Hf O O Hf Hf O O Hf O Hf Hf O Hf O O O Hf O O O Hf O O O O O O Hf Hf O O Ca Ba Ca O Ba O Ca Ca Ba O O O O O Ba", "tags": "0101000011111101111111011001100100101110100001111000001000010100110100101212211221211221122211122111212111112212111122111222121212212212221212221111111111111111", "positions_angstrom": [[3.743, 9.258, 7.204], [5.336, 4.427, 10.682], [0.996, 9.025, 6.362], [5.215, 1.807, 11.054], [5.669, 6.847, 7.37], [3.729, 0.395, 7.417], [1.188, 6.043, 6.043], [9.689, 3.949, 5.812], [7.821, 7.286, 14.203], [1.738, 10.274, 10.047], [8.52, 1.018, 15.7], [8.713, 1.443, 9.236], [1.261, 7.662, 10.241], [10.208, 3.288, 10.853], [6.398, 7.084, 8.795], [7.592, 9.61, 12.438], [3.331, 1.59, 17.023], [4.185, 7.438, 13.017], [0.333, 4.431, 9.763], [8.568, 0.302, 10.329], [5.074, 6.944, 11.656], [4.579, 6.922, 18.053], [3.985, 4.706, 6.164], [6.324, 5.221, 13.127], [2.497, 1.623, 15.642], [5.349, 4.508, 5.239], [6.988, 3.467, 7.072], [8.86, 2.855, 9.995], [1.974, 0.218, 12.589], [10.188, 5.199, 8.477], [9.614, 4.097, 7.439], [10.271, 9.681, 11.814], [8.946, 6.193, 8.762], [3.477, 3.138, 6.403], [10.061, 4.012, 12.231], [4.702, 2.614, 8.485], [6.051, 5.588, 11.552], [6.57, 6.291, 14.4], [4.533, 2.93, 10.149], [4.295, 1.884, 7.1], [7.072, 1.818, 15.731], [2.595, 9.152, 6.055], [4.532, 5.652, 7.415], [8.241, 4.316, 5.106], [0.747, 9.041, 7.973], [3.043, 3.283, 10.513], [2.894, 9.986, 13.697], [8.35, 8.317, 10.249], [2.814, 6.64, 12.97], [8.18, 1.117, 6.068], [0.695, 7.567, 5.696], [9.844, 1.242, 8.077], [0.072, 10.287, 5.874], [0.232, 5.026, 5.226], [0.424, 1.796, 11.065], [2.716, 5.594, 5.639], [6.854, 4.629, 5.921], [5.634, 1.477, 6.288], [7.288, 1.22, 8.479], [10.147, 2.098, 17.663], [9.772, 1.103, 6.426], [8.709, 9.54, 11.321], [5.046, 8.304, 6.867], [3.22, 8.6, 8.597], [7.46, 5.974, 10.899], [7.827, 6.917, 9.65], [6.85, 6.189, 6.431], [1.673, 8.83, 9.289], [0.929, 5.877, 7.654], [10.278, 2.436, 5.628], [0.943, 0.294, 11.359], [7.044, 1.832, 6.983], [6.678, 0.073, 18.809], [3.078, 3.045, 21.881], [5.209, 1.241, 17.887], [1.829, 6.537, 23.467], [5.932, 4.792, 23.891], [9.49, 6.809, 18.038], [2.797, 10.205, 19.669], [0.682, 4.788, 23.894], [1.829, 3.039, 23.467], [4.331, 4.776, 16.113], [8.327, 3.039, 21.882], [6.769, 2.754, 17.053], [4.813, 3.192, 18.488], [9.741, 8.287, 22.363], [7.079, 3.04, 23.468], [4.427, 8.354, 20.226], [3.242, 3.055, 19.754], [0.685, 8.288, 23.888], [4.491, 8.291, 22.363], [5.606, 10.041, 22.078], [2.196, 3.114, 15.113], [5.807, 4.627, 17.34], [1.102, 0.816, 15.525], [0.684, 1.29, 23.89], [8.326, 6.542, 21.881], [9.45, 1.221, 20.253], [7.02, 5.516, 15.763], [5.876, 8.458, 18.403], [3.125, 4.793, 23.84], [8.42, 6.326, 19.724], [0.355, 6.536, 22.078], [6.957, 5.561, 18.734], [1.503, 9.748, 17.916], [9.659, 8.212, 20.297], [8.311, 10.004, 19.809], [9.47, 9.673, 18.252], [0.357, 3.04, 22.077], [3.076, 10.039, 21.88], [1.917, 6.863, 18.02], [9.742, 4.788, 22.364], [1.703, 3.887, 18.807], [3.958, 4.927, 20.244], [10.14, 0.28, 16.713], [1.884, 8.376, 20.108], [8.376, 1.293, 23.839], [1.828, 10.038, 23.465], [0.451, 8.19, 18.708], [1.713, 1.483, 19.838], [4.274, 1.19, 20.042], [9.742, 1.29, 22.364], [5.934, 1.29, 23.893], [7.078, 6.54, 23.466], [0.049, 2.77, 19.433], [3.126, 8.29, 23.838], [3.278, 6.784, 19.663], [3.126, 1.291, 23.833], [7.02, 8.222, 16.782], [8.373, 4.791, 23.836], [4.491, 4.791, 22.364], [9.636, 4.665, 20.145], [8.377, 8.29, 23.84], [8.326, 10.041, 21.882], [8.819, 7.14, 16.127], [5.605, 3.04, 22.079], [3.076, 6.54, 21.881], [5.934, 8.292, 23.89], [6.938, 2.626, 14.38], [0.353, 10.039, 22.078], [7.258, 8.153, 19.774], [4.494, 1.29, 22.362], [7.08, 10.04, 23.468], [5.605, 6.542, 22.076], [10.319, 6.053, 15.29], [2.195, 4.793, 16.713], [5.576, 9.996, 10.642], [7.378, 9.526, 14.769], [4.256, 9.823, 18.079], [2.768, 5.719, 10.229], [3.49, 0.75, 14.545], [3.057, 8.46, 16.686], [0.729, 7.43, 13.725], [9.707, 3.522, 14.57], [5.17, 7.194, 14.322], [5.974, 0.626, 16.02], [2.231, 8.86, 14.618], [4.084, 9.114, 12.861], [9.653, 8.886, 15.677], [4.523, 3.171, 13.614]]}, "structure_after_r2SCAN": {"cell_angstrom": [10.5, 10.5, 29.0], "elements": "Si O Si O Si O Si Si O O O Si O Si O O O Si O O O O Si O Si O O O O Si O O O O O O Si Si Si Si Si O O O O O Si O O O O O O O O O Si O O O Si Si O O O Si O Si O O Si Si O O Hf Hf O O Hf O Hf O O O O Hf Hf O Hf O Hf O O Hf O O O O O Hf O Hf O O O O Hf O O O O Hf O O Hf O O Hf Hf O O Hf O Hf Hf O Hf O O O Hf O O O Hf O O O O O O Hf Hf O O Ca Ba Ca O Ba O Ca Ca Ba O O O O O Ba", "tags": "0101000011111101111111011001100100101110100001111000001000010100110100101212211221211221122211122111212111112212111122111222121212212212221212221111111111111111", "positions_angstrom": [[3.743, 9.258, 7.204], [5.332, 4.236, 10.553], [0.996, 9.025, 6.362], [5.159, 1.612, 10.988], [5.669, 6.847, 7.37], [3.729, 0.395, 7.417], [1.188, 6.043, 6.043], [9.689, 3.949, 5.812], [7.778, 6.91, 13.97], [1.699, 10.246, 10.012], [8.616, 0.521, 15.472], [8.711, 1.399, 9.244], [1.291, 7.598, 10.211], [10.254, 3.243, 10.858], [6.398, 7.084, 8.795], [7.565, 9.537, 12.388], [3.38, 1.106, 16.953], [4.158, 7.129, 12.923], [0.338, 4.371, 9.717], [8.58, 0.186, 10.252], [5.08, 6.702, 11.572], [4.765, 6.274, 17.786], [3.985, 4.706, 6.164], [6.249, 4.891, 13.009], [2.583, 1.15, 15.55], [5.349, 4.508, 5.239], [6.988, 3.467, 7.072], [8.886, 2.779, 10.049], [2.026, 0.021, 12.539], [10.188, 5.199, 8.477], [9.614, 4.097, 7.439], [10.257, 9.628, 11.799], [8.946, 6.193, 8.762], [3.477, 3.138, 6.403], [10.177, 4.038, 12.199], [4.702, 2.614, 8.485], [6.04, 5.349, 11.464], [6.537, 5.939, 14.279], [4.495, 2.786, 10.139], [4.295, 1.884, 7.1], [7.211, 1.404, 15.503], [2.595, 9.152, 6.055], [4.532, 5.652, 7.415], [8.241, 4.316, 5.106], [0.747, 9.041, 7.973], [3.004, 3.133, 10.514], [2.885, 9.643, 13.597], [8.339, 8.207, 10.3], [2.815, 6.293, 12.816], [8.18, 1.117, 6.068], [0.695, 7.567, 5.696], [9.844, 1.242, 8.077], [0.072, 10.287, 5.874], [0.232, 5.026, 5.226], [0.434, 1.734, 11.145], [2.716, 5.594, 5.639], [6.854, 4.629, 5.921], [5.634, 1.477, 6.288], [7.288, 1.22, 8.479], [10.265, 1.57, 17.386], [9.772, 1.103, 6.426], [8.708, 9.474, 11.304], [5.046, 8.304, 6.867], [3.22, 8.6, 8.597], [7.44, 5.792, 10.825], [7.804, 6.839, 9.669], [6.85, 6.189, 6.431], [1.674, 8.794, 9.284], [0.929, 5.877, 7.654], [10.278, 2.436, 5.628], [0.949, 0.214, 11.364], [7.044, 1.832, 6.983], [6.82, -0.472, 18.552], [3.245, 2.463, 21.581], [5.376, 0.709, 17.668], [1.996, 5.954, 23.168], [6.099, 4.209, 23.592], [9.626, 6.286, 17.747], [2.915, 9.669, 19.374], [0.85, 4.205, 23.594], [1.997, 2.457, 23.168], [4.464, 4.23, 15.84], [8.494, 2.456, 21.582], [6.958, 2.324, 16.83], [4.986, 2.652, 18.25], [9.908, 7.705, 22.064], [7.246, 2.457, 23.168], [4.59, 7.743, 19.93], [3.367, 2.48, 19.458], [0.852, 7.705, 23.588], [4.659, 7.709, 22.063], [5.773, 9.458, 21.778], [2.266, 2.627, 14.991], [5.889, 4.162, 17.162], [1.214, 0.328, 15.31], [0.851, 0.707, 23.591], [8.493, 5.96, 21.581], [9.608, 0.639, 19.95], [7.068, 5.147, 15.595], [5.986, 7.899, 18.203], [3.292, 4.21, 23.54], [8.602, 5.784, 19.458], [0.522, 5.953, 21.778], [7.132, 5.03, 18.498], [1.639, 9.198, 17.613], [9.833, 7.648, 19.996], [8.464, 9.441, 19.526], [9.603, 9.102, 17.952], [0.524, 2.457, 21.778], [3.243, 9.456, 21.58], [2.08, 6.313, 17.717], [9.909, 4.205, 22.065], [1.826, 3.34, 18.548], [4.095, 4.351, 19.935], [10.232, -0.254, 16.446], [2.044, 7.818, 19.799], [8.543, 0.71, 23.539], [1.995, 9.455, 23.165], [0.61, 7.64, 18.402], [1.838, 0.918, 19.569], [4.412, 0.619, 19.748], [9.909, 0.708, 22.064], [6.101, 0.707, 23.593], [7.245, 5.958, 23.167], [0.168, 2.219, 19.168], [3.293, 7.707, 23.538], [3.416, 6.2, 19.39], [3.293, 0.709, 23.533], [7.097, 7.763, 16.551], [8.54, 4.208, 23.536], [4.659, 4.208, 22.064], [9.799, 4.107, 19.845], [8.544, 7.708, 23.54], [8.493, 9.459, 21.582], [8.844, 6.645, 15.905], [5.772, 2.458, 21.779], [3.244, 5.958, 21.581], [6.102, 7.71, 23.591], [7.127, 2.242, 14.165], [0.52, 9.456, 21.778], [7.419, 7.608, 19.508], [4.661, 0.707, 22.062], [7.247, 9.458, 23.169], [5.772, 5.959, 21.777], [10.302, 5.553, 15.056], [2.329, 4.295, 16.511], [5.566, 9.785, 10.65], [7.428, 9.109, 14.639], [4.4, 9.268, 17.79], [2.765, 5.578, 10.185], [3.609, 0.306, 14.479], [3.235, 7.888, 16.396], [0.652, 7.017, 13.596], [9.868, 3.033, 14.443], [5.119, 6.859, 14.25], [6.068, 0.241, 15.754], [2.238, 8.445, 14.432], [4.057, 8.791, 12.717], [9.732, 8.366, 15.353], [4.625, 2.756, 13.567]]}, "run_times": ["melt and quench of 2 cells with the learned potential PET-MAD, 64 runs (160 atoms): 1,966 to 6,242 s each on 4 vCPUs (AMD EPYC, Intel Xeon).", "r²SCAN relaxation, 128 runs (160 atoms): 118 to 1,112 s each on 16 vCPUs (AMD EPYC, Intel Xeon).", "HSE06 single point, 4 runs (160 atoms): 519 to 1,405 s each on 16 vCPUs (AMD EPYC, Intel Xeon)."]}